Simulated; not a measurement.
{"formula": "Cu2SiSeS2", "space_group": "Imm2", "property": "point defect", "of": {"defect": "Se on S's site"}, "method": {"name": "r²SCAN supercell at one k-point, searched from several starting structures in PBEsol, corrected for its size, and set against HSE06's band edges", "program": "VASP 6.6.1, with our DFT code for the band edges and the permittivity, and pydefect 0.10.1 for the correction", "known_error": "This sort of defect wasn't checked systematically, but donors' levels deeper than 0.1 eV were 0.4 eV from measured ones on average, and anion vacancies' 0.6 eV; formation energies were 0.5 eV off for Schottky and Frenkel pairs, nearly all in halides, and a like calculation of neutral oxygen vacancies was 0.8 eV off."}, "notes": ["Charges from +2 to −2 were calculated, in a supercell of 54 atoms whose images lie 11.1 Å apart. There, at one mean-value k-point, away from Γ, VASP relaxed 13 defect structures with PBEsol, and then, with r²SCAN, the best at each charge that the defect held. A relaxation stops, often at its first step in the second functional, once it is predicted to gain under 4 meV more in the first or 8 meV in the second, and that gain is counted. One that runs out of steps may have up to 50 meV left. The size correction (after Kumagai and Oba) uses a static permittivity of 9.8 to 12.5 by axis.", "An electron that might trap itself beside it wasn't sought. Only the nearest neighbours are listed, so longer bonds may be left out.", "The remaining notes are on the crystal's structure and ground state.", "r²SCAN puts Cu's and Ag's filled d levels too high, so such a compound's gap is typically 0.6 to 1.1 eV too narrow, and can close."], "caution": "Some of these results are doubtful; see the notes after them.", "structure": {"cell": {"a": 3.745, "b": 11.056, "c": 5.371}, "sites": [["Cu", "4d", 0, 0.3252, 0], ["Si", "2a", 0, 0, 0.0602], ["Se", "2b", 0, 0.5, 0.2856], ["S", "4d", 0, 0.1631, 0.2632]], "relaxed_in": "r²SCAN", "starting_structure": "a calculated one, made by putting other elements into a structure from the Materials Project or the Crystallography Open Database and relaxing it with the learned potential PET-OMat"}, "values": {"host_band_gap_eV": 1.26, "stable_charges": [0], "transition_levels": [], "formation_energy_with_fermi_level_at_valence_band_top_eV": {"0": 0.12}, "formation_energy_with_fermi_level_in_mid_gap_eV": 0.12, "growth_for_these_energies": {"favours_the_defect": "most", "chemical_potentials_from_elements_at_0_K_eV": {"Se": -0.62, "S": -0.99}, "in_equilibrium_with": ["solid Cu₄Si from our own calculations", "solid Cu₃SiSe₄ from OQMD", "solid SiSe₂ (structure by analogy)"]}}, "ground_state": {"method": "r²SCAN", "program": "our DFT code", "energy_above_hull_meV_per_atom": 5, "magnetic_order": "none"}, "notes_on_the_results": {"notes": ["Aligned by the mean electrostatic potential, HSE06's valence-band top lies 0.69 eV below r²SCAN's, and its conduction-band bottom 0.07 eV above r²SCAN's, whose gap is 0.50 eV with the supercell's settings. Unless it is said below, a deep level stays put while those edges move, so its depth changes by that edge's shift.", "The defect is neutral at every Fermi level, with no level in the gap.", "At a charge of 0, it has 1 Si at 2.23 Å and 3 Cu at 2.37 to 2.41 Å, where S had 1 Si at 2.11 Å and 3 Cu at 2.27 Å.", "These energies put the crystal 5 meV per atom above its competing phases of other formulas, which is within the functional's error, so it is taken as level with them, which narrows the chemical potentials' range or fixes them.", "Another form of this crystal is 5 meV per atom lower, so this one may be unstable to a distortion that this supercell can't hold."]}, "run_times": {"this_property": ["Our DFT code, r²SCAN single point (6 atoms, 72 k-points): 6 s on 4 vCPUs (Intel Xeon 6975P-C).", "Our DFT code, HSE06 single point with band energies (6 atoms, 135 k-points, bands at 1 k-point): 36 s on 16 vCPUs (AMD EPYC).", "Our DFT code, r²SCAN single point with band energies (6 atoms, 243 k-points, bands at 4 k-points): 10 s on 4 vCPUs (AMD EPYC).", "Our DFT code, r²SCAN DFPT Γ-point phonons, permittivity and Born charges with their ground state (6 atoms, 320 k-points, further k-points of its own for the field's response): 2.4 min on 4 vCPUs (Intel Xeon 6975P-C).", "pydefect, finite-size charge corrections, 12 runs: 2 to 3 s each on 4 vCPUs (AMD EPYC), summing to 28 s.", "Its runs, timed or not, include those on the perfect crystal, and any on an element, but not those behind its hull of competing phases."]}}